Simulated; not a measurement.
{"formula": "Ba3Mn2TiO9", "space_group": "P6_3/mmc", "property": "electric field gradients and quadrupole couplings", "method": {"name": "r²SCAN+U (U = 1.7 eV on Mn and 1.4 eV on Ti)", "program": "dft", "known_error": "In our tests on 74 crystals, none a known magnet or with a U, 83 quadrupole couplings lay typically 10% from the measured ones, but small ones can be far off, and in four salts with nearly degenerate d orbitals Fe's Mössbauer splittings were mostly 1.6 to 3 times too large."}, "notes": ["The gradients are for atoms at rest. Vzz is the tensor's principal value of largest size. A coupling is the size of eQVzz/h, for the isotope's tabulated quadrupole moment Q (Stone, IAEA, INDC(NDS)-0833, 2021). A site's number counts its element's sites in the structure's order.", "The gradients are those of the magnetic state, whose order, uneven filling of the orbitals or slight distortion can give a site a gradient or an asymmetry that the structure's symmetry forbids. Where it makes a site's atoms differ, the largest is given. An NQR line leaves out the hyperfine field of that order, which would split it.", "The remaining notes are on the crystal's structure and ground state.", "In our tests on oxides, the gap in r²SCAN with a U missed measured ones by 0.5 eV on average, and was about as often too wide as too narrow.", "r²SCAN+U can choose the wrong magnetic order, or give one to a crystal that really has none."], "values": {"sites": {"Ba1": {"Vzz_1e21_V_per_m2": 0.181, "asymmetry": 0.0, "isotope": "137Ba", "quadrupole_coupling_size_MHz": 1.03, "highest_NQR_line_MHz": 0.516}, "Ba2": {"Vzz_1e21_V_per_m2": 5.28, "asymmetry": 0.0, "isotope": "137Ba", "quadrupole_coupling_size_MHz": 30.1, "highest_NQR_line_MHz": 15.1}, "Mn": {"Vzz_1e21_V_per_m2": -0.74, "asymmetry": 0.0, "Vzz_axis": "along c", "isotope": "55Mn", "quadrupole_coupling_size_MHz": 5.94, "highest_NQR_line_MHz": 1.78}, "Ti": {"Vzz_1e21_V_per_m2": 1.02, "asymmetry": 0.0, "isotope": "49Ti", "quadrupole_coupling_size_MHz": 6.11, "highest_NQR_line_MHz": 1.31}, "O1": {"Vzz_1e21_V_per_m2": -9.0, "asymmetry": 0.12, "isotope": "17O", "quadrupole_coupling_size_MHz": 5.57, "highest_NQR_line_MHz": 1.67}, "O2": {"Vzz_1e21_V_per_m2": 7.07, "asymmetry": 0.01, "isotope": "17O", "quadrupole_coupling_size_MHz": 4.38, "highest_NQR_line_MHz": 1.31}}}, "structure": {"cell": {"a": 5.649, "c": 13.778}, "sites": [["Ba", "2b", 0, 0, 0.25], ["Ba", "4f", "1/3", "2/3", 0.0914], ["Mn", "4f", "1/3", "2/3", 0.657], ["Ti", "2a", 0, 0, 0], ["O", "6h", 0.5214, 0.0428, 0.25], ["O", "12k", 0.1676, 0.3352, 0.5815]], "relaxed_in": "r²SCAN+U (U = 1.7 eV on Mn and 1.4 eV on Ti)", "starting_structure": "a guess, made by putting other elements into another crystal's structure, and relaxing or resizing it with learned potentials"}, "ground_state": {"method": "r²SCAN+U", "program": "dft", "energy_above_hull_meV_per_atom": 4, "magnetic_order": "antiferromagnetic"}, "notes_on_the_results": {"notes": ["By Löwdin's projections, Mn's d orbitals hold 5.01 electrons, and dxy + dx²−y² − (dxz + dyz)/2 − dz² is 0.00, with z along the axis of Vzz. These counts move charge from anions to cations, so they compare only between sites with like neighbours, and to about 0.03 electron. A positive imbalance makes Vzz more positive, but uneven p orbitals, which aren't counted, often outweigh it."]}, "run_times": {"this_property": ["r²SCAN+U single point with electric field gradients (30 atoms, 147 k-points, spin-polarised): 36 s on 16 vCPUs (AMD EPYC).", "r²SCAN+U single point (30 atoms, 147 k-points, spin-polarised): 46 s on 16 vCPUs (AMD EPYC).", "Together these used 22 vCPU-minutes."]}}